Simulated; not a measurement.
{"material": "amorphous Hf₆₆Y₂₉Al₅ oxide", "family": "amorphous high-κ oxides", "design": {"base": "Hf", "second": "Y", "second_percent": 29, "third": "Al", "third_percent": 5, "fourth": null, "fourth_percent": 0, "nitrogen": 0}, "nominal_atomic_percent": {"Al": 1.77, "Hf": 23.32, "O": 64.66, "Y": 10.25}, "method": "One cell of this glass, which learned potentials quenched from the melt and DFT then relaxed. One cell's values scatter about the glass's. Springs kept the hot anions from pairing. So fast a quench leaves more disorder than a real glass has, and the composition may really crystallise or unmix. VASP then calculated the cells in r²SCAN+rVV10 at one k-point, without spin. A cell counts as relaxed if no force is over 0.15 eV/Å. A learned potential proposes how the ions follow a strain or a field, and directions in which it slides are pinned. That can leave one cell's modulus a fifth too high. The moduli are Voigt's averages, an upper bound. Neighbours are counted within 1.32 times the cation's usual distance to its three nearest anions, and their means are over the cations. The mean bond length averages each kind of bond's median. The formation energy is from the elements' crystals and molecules, whose runs had their own cutoff and k-meshes, with no correction. The electrons' responses are plain r²SCAN's. The spectrum is of independent electrons on a finer mesh, with the empty bands raised by HSE06's shift. Tauc's line is fitted where α is 30,000 to 200,000 per cm, and no gap is given where it ends well below the cells' lowest transitions. The index is at 633 nm, from ε∞ in a finite field, with that spectrum's dispersion.", "check_against_measurements": {"summary": "Against measurements on dense films and bulk glasses of oxides and oxynitrides, this method's mean error, and its root-mean-square error in a change, were: density 1% low and 5% (45 cases); Young's modulus 18% low and 21% (29 cases); index 1% high and 3% (34 cases); dielectric constant κ 3% low and 37% (76 cases); Tauc gap 13% low and 23% (31 cases, and 1 with no value). Over amorphous materials of all sorts, they were 1% high and 2% for 50 bond lengths, and 1% high and 13% for 53 coordination numbers. No formation energy or thermal conductivity was compared.", "properties": {"density": {"bar": "met", "least_change_taken_as_resolved": "12%"}, "Young's modulus": {"bar": "missed, with an error in a change of 21% (23% among films), against a bar of 11% and 64% for predicting no change", "least_change_taken_as_resolved": "26%"}, "refractive index": {"bar": "missed, with an error in a change of 4.1% among films, against a bar of 3.5% and 19% for predicting no change", "least_change_taken_as_resolved": "7%"}, "dielectric constant κ": {"bar": "missed, with an error in a change of 37% (45% among films), against a bar of 15% and 90% for predicting no change", "least_change_taken_as_resolved": "57%"}, "Tauc gap": {"bar": "missed, with an error in a change of 23%, against a bar of 9% and 39% for predicting no change", "least_change_taken_as_resolved": "26%"}, "mean bond length": {"bar": "missed, with an error in a change of 2.7% among films, against a bar of 2% and 22% for predicting no change", "least_change_taken_as_resolved": "4%"}, "mean coordination number": {"bar": "missed, with an error in a change of 13% (15% among films), against a bar of 10% and 69% for predicting no change", "least_change_taken_as_resolved": "17%"}}}, "atoms_in_the_cell": {"Al": 1, "Hf": 24, "O": 66, "Y": 11}, "density_g_per_cm3": 7.989, "youngs_modulus_gpa": 158.993, "mean_coordination": 6.333, "mean_bond_length_angstrom": 2.164, "formation_energy_ev_per_atom": -3.789, "static_dielectric_constant": 17.958, "refractive_index": 2.036, "tauc_gap_ev": 5.611, "bulk_modulus_gpa": 125.813, "shear_modulus_gpa": 61.655, "electronic_dielectric_constant": 4.031, "hse06_gap_between_levels_at_gamma_ev": 5.192, "failures": [], "structure_from_the_learned_potential": {"cubic_cell_side_angstrom": 10.983, "positions_angstrom": {"Al": [[6.3, 10.315, 2.881]], "Hf": [[1.105, 9.256, 8.489], [4.044, 3.258, 7.043], [1.697, 3.252, 10.045], [9.763, 8.067, 10.817], [9.947, 0.885, 10.387], [3.847, 8.481, 4.048], [7.729, 7.819, 4.572], [4.662, 6.362, 6.371], [6.469, 4.343, 3.443], [3.789, 0.518, 9.597], [6.962, 10.192, 10.41], [1.353, 6.538, 10.18], [7.248, 5.085, 10.389], [8.773, 10.376, 7.574], [0.601, 1.718, 2.45], [6.63, 1.871, 8.426], [10.357, 4.001, 4.58], [3.666, 5.776, 1.341], [6.507, 7.232, 1.572], [9.57, 3.911, 1.363], [8.756, 7.173, 7.651], [5.722, 9.479, 6.815], [7.103, 4.497, 6.656], [0.242, 9.851, 4.941]], "O": [[2.977, 1.917, 10.696], [0.406, 8.622, 6.659], [5.501, 5.017, 5.103], [8.796, 1.988, 0.615], [2.352, 2.755, 8.116], [5.479, 6.068, 0.133], [2.849, 7.394, 0.335], [2.292, 10.808, 8.343], [5.8, 0.904, 10.312], [8.103, 3.909, 4.899], [0.714, 5.559, 4.8], [5.209, 7.702, 7.739], [2.326, 7.57, 8.549], [1.564, 0.219, 5.547], [1.835, 8.937, 3.592], [6.503, 3.314, 9.93], [4.609, 7.353, 2.515], [6.47, 2.326, 3.281], [10.921, 6.4, 0.568], [3.402, 9.942, 10.765], [7.924, 8.812, 6.498], [2.181, 5.873, 2.602], [8.287, 8.808, 9.008], [9.841, 0.093, 6.056], [7.211, 8.753, 2.713], [6.952, 0.019, 1.418], [5.99, 8.699, 0.235], [9.856, 5.197, 2.88], [9.671, 8.434, 4.234], [8.11, 6.908, 0.339], [7.469, 10.741, 4.105], [10.931, 2.297, 9.273], [10.65, 3.093, 6.372], [4.187, 10.009, 5.727], [10.523, 8.652, 1.691], [0.766, 8.815, 10.418], [5.315, 4.835, 7.68], [8.149, 0.619, 9.166], [4.667, 1.605, 8.088], [5.418, 9.952, 8.809], [7.237, 6.296, 3.269], [1.137, 3.099, 3.848], [4.608, 10.2, 3.14], [6.09, 2.689, 6.409], [10.553, 10.688, 8.629], [2.304, 0.721, 2.538], [8.154, 3.049, 7.678], [9.163, 4.457, 10.435], [10.011, 5.816, 6.858], [9.712, 2.62, 3.093], [5.678, 8.031, 5.132], [7.619, 6.4, 6.032], [2.597, 4.889, 10.831], [3.102, 7.183, 5.385], [10.433, 7.294, 8.985], [7.375, 4.282, 1.452], [0.967, 4.989, 8.881], [0.441, 3.141, 0.885], [3.537, 2.66, 5.244], [0.271, 0.381, 0.783], [7.014, 0.252, 6.92], [10.706, 0.101, 3.423], [3.02, 5.019, 6.531], [8.955, 10.023, 0.129], [7.798, 5.648, 8.49], [4.603, 4.424, 2.574]], "Y": [[3.36, 0.692, 4.424], [1.787, 9.784, 1.277], [7.708, 1.633, 5.082], [9.102, 10.161, 2.38], [0.239, 6.87, 2.852], [2.727, 4.547, 4.267], [4.36, 8.133, 9.826], [6.608, 2.165, 0.995], [0.78, 1.409, 7.215], [1.184, 6.363, 6.802], [9.947, 4.165, 8.344]]}}, "structure_relaxed_by_dft": {"cubic_cell_side_angstrom": 10.966, "positions_angstrom": {"Al": [[6.285, 10.304, 2.877]], "Hf": [[1.109, 9.249, 8.472], [4.054, 3.255, 7.028], [1.694, 3.253, 10.028], [9.738, 8.042, 10.798], [9.919, 0.883, 10.367], [3.835, 8.464, 4.046], [7.704, 7.822, 4.556], [4.669, 6.359, 6.365], [6.481, 4.332, 3.441], [3.78, 0.54, 9.582], [6.944, 10.178, 10.395], [1.345, 6.527, 10.165], [7.233, 5.08, 10.365], [8.77, 10.355, 7.56], [0.599, 1.714, 2.437], [6.626, 1.869, 8.415], [10.354, 4.001, 4.568], [3.66, 5.765, 1.336], [6.488, 7.222, 1.566], [9.557, 3.916, 1.355], [8.751, 7.165, 7.626], [5.717, 9.477, 6.805], [7.11, 4.492, 6.65], [0.231, 9.833, 4.925]], "O": [[2.986, 1.936, 10.701], [0.346, 8.622, 6.668], [5.501, 4.998, 5.101], [8.776, 1.986, 0.616], [2.368, 2.744, 8.117], [5.466, 6.05, 0.13], [2.836, 7.396, 0.345], [2.289, 10.805, 8.327], [5.783, 0.907, 10.297], [8.103, 3.907, 4.891], [0.729, 5.553, 4.792], [5.21, 7.701, 7.732], [2.319, 7.559, 8.533], [1.558, 0.205, 5.549], [1.812, 8.917, 3.607], [6.491, 3.308, 9.915], [4.6, 7.339, 2.512], [6.483, 2.311, 3.289], [10.894, 6.371, 0.574], [3.379, 9.934, 10.732], [7.902, 8.807, 6.482], [2.177, 5.861, 2.598], [8.296, 8.781, 8.992], [9.806, 0.12, 6.035], [7.197, 8.745, 2.693], [6.943, 0.021, 1.413], [5.97, 8.686, 0.235], [9.84, 5.195, 2.887], [9.649, 8.433, 4.222], [8.088, 6.891, 0.329], [7.445, 10.694, 4.125], [10.918, 2.294, 9.26], [10.635, 3.089, 6.356], [4.168, 9.986, 5.724], [10.511, 8.646, 1.677], [0.751, 8.78, 10.386], [5.319, 4.841, 7.674], [8.137, 0.61, 9.151], [4.665, 1.589, 8.06], [5.416, 9.947, 8.799], [7.216, 6.293, 3.269], [1.143, 3.095, 3.833], [4.596, 10.174, 3.138], [6.091, 2.691, 6.409], [10.54, 10.675, 8.621], [2.296, 0.703, 2.53], [8.156, 3.026, 7.662], [9.143, 4.44, 10.414], [9.987, 5.793, 6.816], [9.695, 2.612, 3.082], [5.661, 8.022, 5.12], [7.585, 6.404, 6.029], [2.591, 4.889, 10.813], [3.091, 7.176, 5.394], [10.411, 7.24, 8.977], [7.373, 4.283, 1.453], [0.977, 4.974, 8.855], [0.445, 3.141, 0.876], [3.53, 2.649, 5.239], [0.261, 0.377, 0.778], [7.004, 0.252, 6.917], [10.688, 0.103, 3.416], [3.026, 5.011, 6.524], [8.939, 10.006, 0.118], [7.807, 5.625, 8.471], [4.614, 4.421, 2.565]], "Y": [[3.345, 0.686, 4.417], [1.778, 9.754, 1.274], [7.748, 1.617, 5.09], [9.085, 10.153, 2.364], [0.244, 6.868, 2.859], [2.739, 4.54, 4.26], [4.34, 8.127, 9.807], [6.578, 2.169, 1.005], [0.788, 1.412, 7.206], [1.195, 6.343, 6.793], [9.935, 4.166, 8.332]]}}, "run_times": ["melt and quench on the learned potential PET-MAD-S 1.6 (with VASP's single points, to correct its pressure), 6 runs (99 to 102 atoms): 6,917 to 8,078 s each on 4 vCPUs (AMD EPYC).", "r²SCAN+rVV10 relaxation in VASP, 6 runs (99 to 102 atoms): 327 to 789 s each on 16 vCPUs (AMD EPYC, Intel Xeon).", "r²SCAN response to a field in VASP, 4 runs (99 to 102 atoms): 877 to 1,920 s each on 16 vCPUs (AMD EPYC, Intel Xeon).", "r²SCAN+rVV10 force constants in VASP, 4 runs (99 to 102 atoms): 522 to 678 s each on 16 vCPUs (AMD EPYC).", "r²SCAN+rVV10 elastic constants in VASP, 5 runs (99 to 102 atoms): 1,190 to 2,556 s each on 16 vCPUs (AMD EPYC).", "HSE06 levels in VASP, 4 runs (99 to 102 atoms): 179 to 480 s each on 16 vCPUs (AMD EPYC, Intel Xeon).", "r²SCAN optical spectrum in VASP, 4 runs (99 to 102 atoms): 712 to 862 s each on 16 vCPUs (AMD EPYC, Intel Xeon).", "r²SCAN+rVV10 elastic constants in VASP, with no result: 1,196 s on 16 vCPUs (AMD EPYC)."]}